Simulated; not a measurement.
{"material": "amorphous Sn₅₂Ga₂₀W₁₉Zn₉ oxide", "family": "amorphous oxide semiconductors", "design": {"base": "Sn", "second": "Zn", "second_percent": 9, "third": "Ga", "third_percent": 20, "fourth": "W", "fourth_percent": 19}, "nominal_atomic_percent": {"Ga": 6.67, "O": 66.67, "Sn": 17.33, "W": 6.33, "Zn": 3.0}, "method": "One cell of this glass, which learned potentials quenched from the melt and DFT then relaxed. One cell's values scatter about the glass's. Springs kept the hot anions from pairing. So fast a quench leaves more disorder than a real glass has, and the composition may really crystallise or unmix. VASP then calculated the cells in r²SCAN+rVV10 at one k-point, without spin. A cell counts as relaxed if no force is over 0.15 eV/Å. A learned potential proposes how the ions follow a strain or a field, and directions in which it slides are pinned. That can leave one cell's modulus a fifth too high. The moduli are Voigt's averages, an upper bound. Neighbours are counted within 1.32 times the cation's usual distance to its three nearest anions, and their means are over the cations. The mean bond length averages each kind of bond's median. The formation energy is from the elements' crystals and molecules, whose runs had their own cutoff and k-meshes, with no correction. The electrons' responses are plain r²SCAN's. The spectrum is of independent electrons on a finer mesh, with the empty bands raised by HSE06's shift. Tauc's line is fitted where α is 30,000 to 200,000 per cm, and no gap is given where it ends well below the cells' lowest transitions. The index is at 633 nm, from ε∞ in a finite field, with that spectrum's dispersion.", "check_against_measurements": {"summary": "Against measurements on dense films and bulk glasses of oxides and oxynitrides, this method's mean error, and its root-mean-square error in a change, were: density 1% low and 5% (45 cases); Young's modulus 18% low and 21% (29 cases); index 1% high and 3% (34 cases); dielectric constant κ 3% low and 37% (76 cases); Tauc gap 13% low and 23% (31 cases, and 1 with no value). Over amorphous materials of all sorts, they were 1% high and 2% for 50 bond lengths, and 1% high and 13% for 53 coordination numbers. No formation energy or thermal conductivity was compared.", "properties": {"density": {"bar": "met", "least_change_taken_as_resolved": "12%"}, "Young's modulus": {"bar": "missed, with an error in a change of 21% (23% among films), against a bar of 11% and 64% for predicting no change", "least_change_taken_as_resolved": "26%"}, "refractive index": {"bar": "missed, with an error in a change of 4.1% among films, against a bar of 3.5% and 19% for predicting no change", "least_change_taken_as_resolved": "7%"}, "dielectric constant κ": {"bar": "missed, with an error in a change of 37% (45% among films), against a bar of 15% and 90% for predicting no change", "least_change_taken_as_resolved": "57%"}, "mean bond length": {"bar": "missed, with an error in a change of 2.7% among films, against a bar of 2% and 22% for predicting no change", "least_change_taken_as_resolved": "4%"}, "mean coordination number": {"bar": "missed, with an error in a change of 13% (15% among films), against a bar of 10% and 69% for predicting no change", "least_change_taken_as_resolved": "17%"}}}, "atoms_in_the_cell": {"Ga": 6, "O": 64, "Sn": 17, "W": 6, "Zn": 3}, "density_g_per_cm3": 6.33, "youngs_modulus_gpa": 96.787, "mean_coordination": 5.25, "mean_bond_length_angstrom": 1.977, "formation_energy_ev_per_atom": -1.873, "bulk_modulus_gpa": 81.462, "shear_modulus_gpa": 37.169, "failures": [], "structure_from_the_learned_potential": {"cubic_cell_side_angstrom": 10.786, "positions_angstrom": {"Ga": [[2.217, 8.572, 0.483], [5.384, 10.53, 7.346], [5.768, 2.636, 6.875], [7.878, 4.305, 5.614], [7.412, 6.547, 3.133], [3.031, 6.483, 8.948]], "O": [[2.113, 10.709, 8.619], [9.988, 0.917, 8.096], [5.971, 10.718, 1.814], [6.885, 8.483, 0.215], [8.365, 3.286, 3.958], [0.876, 7.194, 0.98], [6.181, 3.483, 5.178], [5.409, 1.154, 4.03], [7.427, 8.443, 3.385], [9.329, 1.392, 5.775], [4.592, 1.369, 7.816], [0.285, 9.099, 8.641], [8.607, 3.238, 9.796], [1.834, 2.176, 7.065], [3.74, 6.706, 2.286], [0.652, 5.108, 3.095], [6.197, 5.829, 2.013], [0.664, 2.715, 4.851], [7.745, 5.983, 4.82], [6.862, 0.961, 6.964], [3.759, 9.307, 7.074], [2.209, 8.963, 2.412], [1.101, 10.072, 0.429], [4.279, 9.709, 3.507], [2.994, 3.691, 4.191], [3.296, 3.419, 9.545], [6.95, 3.969, 7.439], [8.921, 9.283, 5.51], [10.574, 10.664, 3.596], [0.034, 3.69, 8.557], [5.737, 9.384, 8.793], [2.391, 3.819, 1.159], [10.253, 7.845, 3.626], [1.924, 7.271, 7.32], [1.272, 1.815, 10.103], [2.404, 1.286, 2.721], [4.085, 0.735, 0.091], [9.416, 0.834, 0.059], [4.062, 3.637, 6.703], [8.07, 0.21, 3.631], [4.807, 7.459, 4.665], [8.51, 9.536, 8.576], [4.375, 6.282, 7.757], [2.131, 7.236, 4.525], [6.177, 3.562, 10.411], [8.89, 6.323, 1.983], [10.565, 4.683, 0.544], [1.388, 5.644, 9.273], [10.135, 6.967, 6.56], [4.268, 8.709, 0.68], [6.917, 7.311, 7.217], [1.515, 4.898, 6.479], [8.856, 6.103, 8.929], [6.784, 0.854, 10.01], [3.978, 5.8, 10.628], [2.653, 8.186, 9.534], [9.301, 9.304, 1.574], [7.653, 2.308, 1.713], [9.515, 4.202, 6.502], [10.686, 2.285, 2.229], [4.904, 2.842, 2.076], [6.062, 9.508, 5.893], [1.14, 9.528, 6.065], [6.412, 6.367, 9.797]], "Sn": [[4.374, 3.928, 0.428], [9.69, 1.74, 3.849], [1.264, 3.83, 10.18], [10.595, 5.588, 7.831], [6.501, 2.704, 3.373], [0.186, 0.07, 9.657], [8.589, 10.643, 6.923], [10.557, 2.495, 6.924], [4.229, 0.8, 2.296], [1.538, 3.18, 2.912], [7.343, 4.732, 9.202], [6.246, 10.039, 3.947], [5.368, 7.027, 0.684], [7.46, 7.961, 9.054], [5.026, 7.72, 6.623], [3.126, 1.466, 9.186], [5.604, 10.067, 10.7]], "W": [[3.37, 7.917, 3.494], [2.48, 3.541, 5.951], [9.261, 9.329, 3.277], [1.84, 9.024, 7.619], [7.991, 1.889, 0.013], [10.634, 5.986, 1.765]], "Zn": [[8.376, 7.466, 5.97], [0.492, 7.794, 5.316], [1.136, 10.693, 2.223]]}}, "structure_relaxed_by_dft": {"cubic_cell_side_angstrom": 10.768, "positions_angstrom": {"Ga": [[2.189, 8.55, 0.475], [5.39, 10.494, 7.309], [5.799, 2.616, 6.867], [7.898, 4.304, 5.624], [7.355, 6.509, 3.135], [3.008, 6.458, 8.907]], "O": [[2.118, 10.675, 8.627], [9.989, 0.922, 8.047], [5.944, 10.684, 1.785], [6.847, 8.483, 0.222], [8.312, 3.273, 3.956], [0.887, 7.156, 1.016], [6.148, 3.563, 5.183], [5.429, 1.193, 3.986], [7.395, 8.415, 3.348], [9.423, 1.37, 5.688], [4.639, 1.344, 7.839], [0.273, 9.082, 8.633], [8.586, 3.252, 9.831], [1.928, 2.232, 7.216], [3.728, 6.686, 2.273], [0.61, 5.083, 3.156], [6.151, 5.756, 2.004], [0.936, 2.712, 5.008], [7.745, 5.977, 4.821], [6.889, 0.961, 6.883], [3.764, 9.28, 7.038], [2.195, 8.956, 2.416], [1.06, 10.044, 0.44], [4.256, 9.705, 3.512], [3.066, 3.808, 4.205], [3.249, 3.459, 9.527], [7.02, 3.93, 7.435], [8.951, 9.239, 5.453], [10.51, 10.594, 3.508], [0.002, 3.671, 8.551], [5.729, 9.354, 8.772], [2.358, 3.82, 1.186], [10.267, 7.731, 3.556], [1.913, 7.26, 7.308], [1.248, 1.812, 10.106], [2.412, 1.308, 2.768], [4.033, 0.758, 0.067], [9.373, 0.82, 0.072], [4.141, 3.596, 6.732], [8.05, 0.135, 3.563], [4.836, 7.417, 4.614], [8.488, 9.522, 8.507], [4.35, 6.24, 7.697], [2.141, 7.235, 4.537], [6.144, 3.571, 10.4], [8.823, 6.283, 1.973], [10.519, 4.66, 0.601], [1.353, 5.647, 9.287], [10.113, 6.954, 6.556], [4.232, 8.698, 0.686], [6.895, 7.282, 7.213], [1.582, 4.93, 6.547], [8.838, 6.099, 8.921], [6.738, 0.873, 9.986], [3.944, 5.819, 10.597], [2.661, 8.178, 9.504], [9.277, 9.18, 1.51], [7.598, 2.271, 1.753], [9.574, 4.185, 6.435], [10.68, 2.309, 2.331], [4.844, 2.871, 2.056], [6.078, 9.482, 5.852], [1.141, 9.535, 6.057], [6.381, 6.362, 9.782]], "Sn": [[4.324, 3.945, 0.411], [9.48, 1.635, 3.722], [1.209, 3.826, 10.191], [10.583, 5.571, 7.821], [6.395, 2.847, 3.362], [0.174, 0.078, 9.644], [8.619, 10.626, 6.855], [10.629, 2.483, 6.88], [4.219, 0.821, 2.262], [1.57, 3.203, 2.991], [7.328, 4.732, 9.201], [6.215, 10.033, 3.912], [5.344, 7.015, 0.686], [7.445, 7.956, 9.046], [5.019, 7.684, 6.577], [3.072, 1.526, 9.079], [5.54, 10.061, 10.658]], "W": [[3.364, 7.91, 3.479], [2.539, 3.582, 5.971], [9.249, 9.213, 3.219], [1.841, 9.015, 7.619], [7.946, 1.888, 0.033], [10.59, 5.981, 1.818]], "Zn": [[8.356, 7.456, 5.974], [0.482, 7.787, 5.306], [1.162, 10.704, 2.219]]}}, "run_times": ["melt and quench on the learned potential PET-MAD-S 1.6 (with VASP's single points, to correct its pressure), 6 runs (96 to 101 atoms): 2,857 to 3,604 s each on 16 vCPUs (AMD EPYC, Intel Xeon).", "r²SCAN+rVV10 relaxation in VASP, 6 runs (96 to 101 atoms): 2,831 to 5,343 s each on 16 vCPUs (AMD EPYC).", "r²SCAN response to a field in VASP, 4 runs (96 to 101 atoms): 2,748 to 3,922 s each on 16 vCPUs (AMD EPYC).", "r²SCAN+rVV10 force constants in VASP, 4 runs (96 to 101 atoms): 1,288 to 1,627 s each on 16 vCPUs (AMD EPYC, Intel Xeon).", "r²SCAN+rVV10 elastic constants in VASP, with no result: 2,525 s on 16 vCPUs (AMD EPYC).", "HSE06 levels in VASP, 4 runs (96 to 101 atoms): 292 to 496 s each on 16 vCPUs (AMD EPYC).", "r²SCAN optical spectrum in VASP, 4 runs (96 to 101 atoms): 1,170 to 2,256 s each on 16 vCPUs (AMD EPYC, Intel Xeon).", "r²SCAN+rVV10 elastic constants in VASP, 5 runs (96 to 101 atoms): 1,831 to 3,304 s each on 16 vCPUs (AMD EPYC, Intel Xeon)."]}